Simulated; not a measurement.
{"formula": "YTaFe2", "space_group": "P4/mmm", "property": "electric field gradients and quadrupole couplings", "method": {"name": "r²SCAN", "program": "dft", "known_error": "In our tests on 74 crystals, none a known magnet or with a U, 83 quadrupole couplings lay typically 10% from the measured ones, but small ones can be far off, and in four salts with nearly degenerate d orbitals Fe's Mössbauer splittings were mostly 1.6 to 3 times too large."}, "notes": ["The gradients are for atoms at rest. Vzz is the tensor's principal value of largest size. A coupling is the size of eQVzz/h, for the isotope's tabulated quadrupole moment Q (Stone, IAEA, INDC(NDS)-0833, 2021).", "Spin–orbit coupling is left out, which can move the gradients at and beside Ta. In our tests it moved some heavy elements' by next to nothing, and Bi's in Bi₂Se₃ by over half.", "The gradients are those of the magnetic state, whose order, uneven filling of the orbitals or slight distortion can give a site a gradient or an asymmetry that the structure's symmetry forbids. Where it makes a site's atoms differ, the largest is given. An NQR line leaves out the hyperfine field of that order, which would split it.", "The remaining notes are on the crystal's structure and ground state.", "r²SCAN puts the magnetic metals Cr, Fe and Co too low in energy beside many of their compounds, so one that has been made can seem unstable, most of all where that element is among its competing phases.", "r²SCAN can give a metal moments that are too large, or that the real one lacks, and can choose the wrong order."], "caution": "Some of these results are doubtful; see the notes after them.", "values": {"sites": {"Y": {"Vzz_1e21_V_per_m2": -9.9, "asymmetry": 0.0}, "Ta": {"Vzz_1e21_V_per_m2": 22.8, "asymmetry": 0.0, "Vzz_axis": "along c", "isotope": "181Ta", "quadrupole_coupling_size_MHz": 1747, "highest_NQR_line_MHz": 374}, "Fe": {"Vzz_1e21_V_per_m2": 1.92, "asymmetry": 0.0}}}, "structure": {"cell": {"a": 3.265, "c": 6.652}, "sites": [["Y", "1a", 0, 0, 0], ["Ta", "1b", 0, 0, 0.5], ["Fe", "2h", 0.5, 0.5, 0.3104]], "relaxed_in": "r²SCAN", "starting_structure": "a calculated one from the Alexandria database"}, "ground_state": {"method": "r²SCAN", "program": "dft", "energy_above_hull_meV_per_atom": 213, "magnetic_order": "ferromagnetic"}, "notes_on_the_results": {"notes": ["By Löwdin's projections, Ta's d orbitals hold 4.20 electrons, and dxy + dx²−y² − (dxz + dyz)/2 − dz² is +0.03, with z along the axis of Vzz. These counts move charge from anions to cations, so they compare only between sites with like neighbours, and to about 0.03 electron. A positive imbalance makes Vzz more positive, but uneven p orbitals, which aren't counted, often outweigh it.", "At Y and Fe, a coarser mesh of k-points may change the gradient by up to a quarter, or by 0.04 × 10²¹ V/m² where it is small."]}, "run_times": {"this_property": ["r²SCAN single point with electric field gradients, 2 runs (4 atoms, spin-polarised): 43 s (5,408 k-points) and 2.1 min (13,824 k-points) on 16 vCPUs (Intel Xeon).", "r²SCAN single point (4 atoms, 2,744 k-points, spin-polarised): 74 s on 4 vCPUs (Intel Xeon).", "Together these used 49 vCPU-minutes."]}}